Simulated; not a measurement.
{"title": "HCl breaking the Si–O back bond of (*O)₃Si(NH₂), on α-cristobalite SiO₂(101) with 4.9 single silanols per nm²", "sort": "cleavage of a back bond", "process": "chemical etching, by neutral molecules or atoms in a vacuum, with no ions, light or solvent", "equation": "(*O)₃Si(NH₂) + HCl(g) → (*O)₂SiCl(NH₂) + *OH", "notation": "A star marks an atom that is bound to the rest of the solid, a dot a dangling bond, and (g) one molecule or atom in the gas.", "surface": "α-cristobalite SiO₂(101) with 4.9 single silanols per nm². On the reacting Si atom, NH₂ took the place of OH.", "molecules": ["HCl, hydrogen chloride"], "series": [{"series": "A molecule breaks one of a surface atom's bonds (the proton's relay: none; the surface: α-cristobalite SiO₂(101) with 4.9 single silanols per nm²; the site: 1; the bond: to *O (a back bond); the atom's end groups: (NH₂); the atom's bonds to the solid: 3)", "what_changes": "the etchant", "here": "HCl"}, {"series": "A molecule breaks one of a surface atom's bonds (the etchant: HCl; the proton's relay: none; the surface: α-cristobalite SiO₂(101) with 4.9 single silanols per nm²; the site: 1; the bond: to *O (a back bond); the atom's bonds to the solid: 3)", "what_changes": "the atom's end groups", "here": "(NH₂)"}, {"series": "A molecule breaks one of a surface atom's bonds (the etchant: HCl; the proton's relay: none; the atom's end groups: (NH₂); the atom's bonds to the solid: 3; the kind of bond: one to the solid)", "what_changes": "the surface and its site, and where an atom has unlike bonds the one that breaks", "here": "α-cristobalite SiO₂(101) with 4.9 single silanols per nm²; site 1; (*O)₃Si(NH₂); bond to *O (a back bond)"}], "method": {"slab": "The slab was cut from the bulk crystal, with two sheets of tetrahedra. Its lowest layers are held at the bulk's places, and their cut bonds are capped with H. Its top was annealed with the learned potential PET-MAD-S 1.6, and r²SCAN+rVV10 then chose among several forms. For this record DFT relaxed all but the 40 held atoms of the slab's 113 (Si₃₂NH₁₇O₆₃), in a periodic cell of 12.86 by 12.86 Å at 99° (1.63 nm²) that is 22.5 Å high. The cell's sides and the held atoms' places were set beforehand, with our DFT code, another plane-wave PAW code.", "dft": "Plane-wave PAW DFT in VASP 6.6.1, with a cutoff of 500 eV, the Γ point alone, Gaussian smearing of 0.01 eV and a dipole correction. Each gas is one molecule in a box, at the same cutoff. The PAW datasets are VASP's Cl_h, H_GW, N_GW_new, O_GW_new and Si, whose projectors are applied in real space on slabs. Structures were converged on r²SCAN+rVV10's own forces, to 0.03 eV/Å unless a doubt says otherwise, by our optimiser, in which a learned potential only chooses the next point. A few later relaxations took BFGS steps instead. Each energy is then a single point from a fresh start, with its total moment held at a whole number. Where a closed shell on a slab had orbitals that polarise easily, or a narrow gap, a start with opposed moments was tried too, and a triplet if that won, if the gap was narrow or, in r²SCAN+rVV10, if one atom had filled and empty levels close together. A molecule with a small gap was tried at other total moments. Other methods began from r²SCAN+rVV10's moments, and on a slab kept an open shell's total. The lowest state is given, and that search can miss a lower one. The values in HSE06-D3(BJ), rev-vdW-DF2 and RPBE are such single points on r²SCAN+rVV10's structures, and not those methods' own minima or saddles. RPBE has no dispersion term, so can put a state that dispersion binds, as it does a large adsorbed molecule, far too high. Short launches in RPBE start each run, seed its spins, and print the charges of r²SCAN+rVV10's orbitals, which they then hold still. Their energies and forces, of which VASP can warn, aren't used. HSE06's exact exchange is on VASP's coarser grid (PRECFOCK = Fast), which by an estimate puts about 1% of such cases off by 0.02 to 0.05 eV, or over 10% of a small value.", "search": "Paths were searched with the potential PET-MAD (PET-MAD-S 1.6, learned from r²SCAN without spin), with D3(BJ) added. From 3 choices of reacting atoms it relaxed 164 poses with the bonds half made, tried to climb from 14 of them to saddles, and drove the bonds from 16 other starts, and found 22 paths, repeats included. 4 of the lowest paths were then tried in DFT. The record gives one that runs downhill from the gas if there is one, and otherwise the lowest, preferring those without side reactions. Each saddle has a negative curvature in DFT, and was followed down on both sides. A lower path, or another reaction altogether, may exist. Any barrier between the gas and the path's start wasn't searched for in DFT. Beside those counts, a second search from 26 new starts, with another learned potential, offered DFT one further path. The path that is given came from it. The lowest product was also sought by a second search, from new starts. Adsorbed forms were then sought again, by 114 relaxations on PET-MAD, this time also keeping those in which a proton passes to a base. Some began on the nearby NH₂ groups, which was only tried for hydrogen halides. DFT relaxed 1 of the new forms, which gave the adsorbed complex.", "clusters": "A value “on a cluster” is the slab's in HSE06-D3(BJ), plus the named method's less HSE06-D3(BJ)'s on H8ClNO3Si2, which is cut from each structure around the reacting atoms, with H on its 5 cut bonds. A gas is its own cluster. Those runs are PySCF's, all-electron and scalar-relativistic (X2C), with density fitting and no counterpoise correction. The functionals are in x2c-TZVPPall with added diffuse functions, and the VV10 and rVV10 terms are evaluated on densities that were converged without them. CCSD(T) is on restricted Hartree–Fock orbitals in x2c-TZVPPall, with a frozen core, and without the empty natural orbitals that MP2 and HSE06 hardly fill. MP2 adds those orbitals and the step to x2c-QZVPPall with diffuse functions, without extrapolating. Whatever the cluster leaves out, such as most of a molecule's binding by dispersion, stays the hybrid's. As a test of the cut, the change from r²SCAN+rVV10 to HSE06-D3(BJ) in the barrier differs by 0.03 eV between cluster and slab, or 2% of that value. In six steps of deposition, ωB97M-V's values on a cluster lay a mean 0.07 eV (6%) from its values on the whole slab in our DFT code, mostly binding more, and 0.19 eV (25%) for one adsorption.", "zero_point_terms": "They are harmonic, from the vibrations of 10 atoms at and around the reacting bonds, with all the others held. DFT's are from central differences of 0.03 Å, which soften the turning of an X–H, so that a free H₂'s or HF's reads up to about 200i cm⁻¹. "}, "known_errors": ["Where 17 saddles from the same search were set against experiments, mostly for small molecules on silicon and metals, r²SCAN+rVV10's energy from the gas was off by 0.38 eV on average (70% of their mean size), and too low in 16. Against seven measured activation energies of eliminations from silanes, halodisilanes and germanes in the gas, r²SCAN+rVV10 with zero-point terms was off by 0.18 eV on average (8%), and missed our mark on the changes between like reactions (0.28 eV off, or about 100% of their mean size). On those molecules ωB97M-V (7%) and CCSD(T) (5%) met our marks. The highest step of one atom's removal didn't predict the measured activation energies of eight whole etches of Si and SiO₂, and missed our mark. Three of those, all by halogens or their atoms, had a stage for which no path to a stable product was found, and the other five were off by 0.8 eV on average (about 80%). These checks, and any counts of repeated searches, are from calculations in our DFT code, another code. The quickest 26 of 28 steps that were searched afresh in both codes had the same sort of outcome, though in one a search found only a part of the path. Their r²SCAN+rVV10 barriers and other energies differed by a mean 0.018 eV (under 2%), and by at most 0.05 eV but for two reaction energies (0.13 and 0.28 eV), whose searches probably found different products. The other 2 weren't compared.", "In a random 44 steps with a whole barrier, a harder search from another seed moved that by a mean 0.04 eV (3%), and lowered no highest saddle by over 0.05 eV, but in two it found only a barrier 0.3 or 0.5 eV (5 or 48%) higher. Of eight with a partial or stray path, it lowered one by 1.05 eV (75% of those barriers' mean). Of 11 with no barrier, it gave a saddle in one. ", "Energies are electronic ones, extrapolated to no smearing, with no zero-point, thermal or entropy terms and no spin–orbit coupling. They hold for this slab and coverage, and the slab's size wasn't varied for this case.", "A lower adsorbed form may still lie nearby. "], "doubts": ["Some of these results are doubtful; see the notes after them."], "reacting_bonds": {"mechanism_searched": "The reacting Si atom gains Cl, and the O atom from which it parts gains H.", "site_and_mechanism": "directly", "bonds_to_form": ["Si81–Cl114", "O85–H115"], "bonds_to_break": ["Cl114–H115", "Si81–O85"]}, "outcome": "One saddle was found on the path.", "values": [{"quantity": "barrier"}, {"quantity": "saddle's energy from the gas"}, {"quantity": "reverse barrier"}, {"quantity": "largest rise", "definition": "Each method's own largest rise from one state to a later one, between the reactants and the products, among the states that it calculated. In r²SCAN+rVV10 it's from the adsorbed complex to the saddle.", "eV": {"r²SCAN+rVV10": 1.94, "CCSD(T) on a cluster": 1.93, "HSE06-D3(BJ)": 1.96, "rev-vdW-DF2": 1.88, "RPBE": 2.16, "ωB97M-V on a cluster": 1.87}, "agreement": "The slab's 3 methods with dispersion span 0.08 eV, or 4% of r²SCAN+rVV10's value.", "zero_point_term_to_add_eV": {"r²SCAN+rVV10": -0.02}}, {"quantity": "adsorption energy", "definition": "The energy of the adsorbed complex less that of the reactants apart. It's negative where the gas binds, and includes a proton's move to a base. Only places near the reacting sites were searched.", "eV": {"r²SCAN+rVV10": -0.87, "CCSD(T) on a cluster": -0.68, "HSE06-D3(BJ)": -0.87, "rev-vdW-DF2": -0.8, "RPBE": -0.48, "ωB97M-V on a cluster": -0.74}, "agreement": "The slab's 3 methods with dispersion agree on the sign, and span 0.07 eV, or 8% of r²SCAN+rVV10's value. RPBE, without dispersion, has the same sign as r²SCAN+rVV10.", "zero_point_term_to_add_eV": {"r²SCAN+rVV10": 0.16}}, {"quantity": "reaction energy", "definition": "The energy of the path's end less that of the reactants apart. It's negative where the step releases energy. The product is the minimum in which this path ends, and may not be the lowest.", "eV": {"r²SCAN+rVV10": 1.0, "CCSD(T) on a cluster": 1.13, "HSE06-D3(BJ)": 1.0, "rev-vdW-DF2": 1.08, "RPBE": 1.68, "ωB97M-V on a cluster": 1.05}, "agreement": "The slab's 3 methods with dispersion agree on the sign, and span 0.08 eV, or 8% of r²SCAN+rVV10's value. RPBE, without dispersion, has the same sign as r²SCAN+rVV10.", "zero_point_term_to_add_eV": {"r²SCAN+rVV10": 0.15}}, {"quantity": "reaction energy to the lowest product found", "definition": "The same equation's energy, to the lowest product found, which was built from another halogen's product of this step, and relaxed by DFT. No path to that product was calculated. This case's series take this value. Its route or site: directly. In it O57 is bonded to H115 and Si53; Si81 is bonded to O78, O85, N111 and Cl114; Cl114 is bonded to Si81; H115 is bonded to O57.", "eV": {"r²SCAN+rVV10": -0.04, "HSE06-D3(BJ)": 0.0, "rev-vdW-DF2": 0.01, "RPBE": 0.43}, "agreement": "The slab's 3 methods with dispersion lie on both sides of zero, and span 0.05 eV. RPBE, without dispersion, has the opposite sign to r²SCAN+rVV10."}], "notes": ["In the adsorbed complex a proton is already shared or has passed to a base, and no other bond has changed. That is the lowest state found before the highest saddle."], "states": {"about": "All of these are r²SCAN+rVV10's, unless a key names another method. An atom's number is its place in the cell, and a bonded neighbour is any atom within about 1.3 times the sum of the covalent radii, which at a saddle can be a mere contact. Energies count from the surface before the step, with any arriving gas far away. An imaginary wavenumber is from DFT's curvature along a direction that the optimiser's model gave, so its size is roughly a lower limit. Stiff vibrations are the harmonic ones above 1300 cm⁻¹, of the atoms around the reacting bonds alone. A slab's gap and edges are those of the whole thin slab at its k-points, surface states and underside included, so they aren't the material's own. Where a molecule has no bound empty level, its LUMO is a state of its box. The dipole is the whole cell's, and is positive where its positive end is on top. Bader's charges are from VASP's smooth valence density, in basins that critic2 found, and in tests lay up to 0.23 e from those of our DFT code (about 6% of Si's, and 10% of H's). ", "in_order": [{"state": "the surface before the step", "is": "a minimum", "lengths_Å": {"Si81–O85": 1.62}, "stiff_vibrations_per_cm": [1583, 3483, 3585], "bonded_neighbours_Å": {"Si81": "O85 1.62, O57 1.62, O78 1.63, N111 1.71", "O85": "Si61 1.62, Si81 1.62"}, "bader_charges_e": {"Si81": 3.21, "O85": -1.62}, "gap_eV": {"r²SCAN+rVV10": 6.04, "HSE06-D3(BJ)": 6.97}, "band_edges_from_the_vacuum_eV": {"r²SCAN+rVV10": {"highest_filled": -7.46, "lowest_empty": -1.41}, "HSE06-D3(BJ)": {"highest_filled": -8.25, "lowest_empty": -1.28}}, "dipole_e_Å": 0.07, "angles_deg": {"Si81–O85–Si61": 141}}, {"state": "the arriving gas", "is": "a molecule of HCl", "lengths_Å": {"Cl114–H115": 1.28}, "stiff_vibrations_per_cm": [2979], "bonded_neighbours_Å": {"Cl114": "H115 1.28", "H115": "Cl114 1.28"}, "bader_charges_e": {"Cl114": -0.3, "H115": 0.3}, "homo_lumo_gap_eV": {"r²SCAN+rVV10": 7.79, "HSE06-D3(BJ)": 8.3}}, {"state": "the adsorbed complex", "is": "a minimum off the path, the lowest that was found before the step's heavy atoms react, which may lie at another site", "energy_eV": -0.87, "lengths_Å": {"Cl114–H115": 1.83, "H115–N111": 1.11, "Cl114–H102": 2.05}, "stiff_vibrations_per_cm": [1429, 1570, 1606, 2157, 3355, 3484], "bonded_neighbours_Å": {"H102": "O98 0.98", "N111": "H113 1.02, H112 1.03, H115 1.11, Si81 1.81", "Cl114": "none", "H115": "N111 1.11"}, "bader_charges_e": {"H102": 0.69, "N111": -1.57, "Cl114": -0.72, "H115": 0.54, "sum over the atoms from the gas": -0.19}, "gap_eV": {"r²SCAN+rVV10": 5.35, "HSE06-D3(BJ)": 6.12}, "dipole_e_Å": -0.38, "other_bonds_since_the_reactants": "N111–H115 formed"}, {"state": "the path's start", "is": "a minimum", "energy_eV": -0.33, "lengths_Å": {"Si81–Cl114": 3.7, "O85–H115": 3.02, "Cl114–H115": 1.29, "Si81–O85": 1.63}}, {"state": "the saddle", "is": "a saddle", "energy_eV": 1.08, "lengths_Å": {"Si81–Cl114": 2.16, "O85–H115": 0.97, "Cl114–H115": 2.1, "Si81–O85": 2.26}, "angles_deg": {"H115–Cl114–Si81": 74, "O85–Si81–Cl114": 74, "Cl114–H115–O85": 115, "Si81–O85–H115": 97}, "stiff_vibrations_per_cm": [1563, 3539, 3611, 3620], "bonded_neighbours_Å": {"Si81": "O78 1.63, O57 1.65, O85 2.26, N111 1.73, Cl114 2.16", "O85": "H115 0.97, Si61 1.64, Si81 2.26", "Cl114": "Si81 2.16", "H115": "O85 0.97"}, "bader_charges_e": {"Si81": 3.12, "O85": -1.5, "Cl114": -0.74, "H115": 0.69, "sum over the atoms from the gas": -0.05}, "gap_eV": {"r²SCAN+rVV10": 5.57, "HSE06-D3(BJ)": 6.48}, "dipole_e_Å": -0.1}, {"state": "the path's end", "is": "a minimum", "energy_eV": 1.0, "lengths_Å": {"Si81–Cl114": 2.08, "O85–H115": 0.96, "Cl114–H115": 2.2, "Si81–O85": 2.78}, "stiff_vibrations_per_cm": [1569, 3492, 3585, 3775], "bonded_neighbours_Å": {"Si81": "O57 1.62, O78 1.63, N111 1.71, Cl114 2.08", "O85": "H115 0.96, Si61 1.61", "Cl114": "Si81 2.08", "H115": "O85 0.96"}, "bader_charges_e": {"Si81": 3.12, "O85": -1.48, "Cl114": -0.75, "H115": 0.68, "sum over the atoms from the gas": -0.07}, "gap_eV": {"r²SCAN+rVV10": 5.84, "HSE06-D3(BJ)": 6.77}, "dipole_e_Å": -0.05}]}, "structures": {"about": "Positions in Å of the reacting groups and the atoms that hold them, with the vacuum along +z. The minima and saddles are r²SCAN+rVV10's. The slab is periodic in its plane, so two bonded atoms may be printed a cell apart.", "the path's start": "O57 5.22 11.19 11.61; Si61 7.33 14.07 11.88; O78 3.71 13.23 12.37; Si81 4.99 12.31 12.76; O85 6.27 13.32 12.85; N111 4.61 11.49 14.21; Cl114 4.28 14.92 15.28; H115 4.46 15.39 14.09", "the saddle": "O57 5.41 11.28 11.81; Si61 7.48 14.14 11.79; O78 3.64 13.04 12.50; Si81 4.71 11.99 13.13; O85 6.38 13.48 12.81; N111 3.93 10.66 13.90; Cl114 5.15 12.82 15.07; H115 6.43 13.79 13.73", "the path's end": "O57 5.33 11.20 11.81; Si61 7.46 14.30 11.78; O78 3.54 12.86 12.57; Si81 4.55 11.71 13.14; O85 6.24 13.89 12.75; N111 3.69 10.46 13.93; Cl114 5.60 12.25 14.86; H115 6.36 13.96 13.70"}, "notes_on_the_results": {"doubts": ["The path's start lies 0.54 eV above the adsorbed complex. No path up to it was converged, so a higher saddle may lie there."]}, "run_times": ["relaxations with the learned potential PET-MAD and D3(BJ) (113 atoms): 50 s on 8 vCPUs (Intel Xeon).", "search for the lowest product with the learned potential PET-MAD and D3(BJ) (115 atoms): 452 s on 16 vCPUs (AMD EPYC).", "search for the step's paths with the learned potential PET-MAD and D3(BJ) (115 atoms): 2,662 s on 16 vCPUs (AMD EPYC).", "starts for a second search with the learned potential PET-MAD and D3(BJ) (115 atoms): 338 s on 8 vCPUs (AMD EPYC).", "searches for saddles and their ends with a learned potential, and not DFT (115 atoms): 90 s on one shared H100.", "single points on a second search's paths with the learned potential PET-MAD and D3(BJ) (115 atoms): 61 s on 4 vCPUs (AMD EPYC).", "first guesses at the step's saddles with the learned potential PET-MAD and D3(BJ) (115 atoms): 397 s on 16 vCPUs (AMD EPYC).", "relaxations with a learned potential, and not DFT (115 atoms): 77 s on one shared H100.", "checks of the proposed structures with the learned potential PET-MAD and D3(BJ) (115 atoms): 21 s on 8 vCPUs (AMD EPYC).", "search for adsorbed complexes with the learned potential PET-MAD and D3(BJ) (115 atoms): 843 s on 16 vCPUs (AMD EPYC).", "single points of a molecule or a capped cluster in HSE06-D3(BJ), ωB97M-V, r²SCAN+rVV10, in a triple-zeta basis, in PySCF, 5 runs (2 to 15 atoms): 6 to 152 s each on 8 vCPUs (AMD EPYC).", "CCSD(T) of a molecule or a capped cluster in a triple-zeta basis, with MP2 in a quadruple-zeta one, in PySCF, 2 runs (2 to 13 atoms): 8 to 136 s each on 8 vCPUs (AMD EPYC).", "CCSD(T) of a molecule or a capped cluster in a triple-zeta basis, with MP2 in a quadruple-zeta one, in PySCF, 3 runs (15 atoms): 218 to 323 s each on 16 vCPUs (AMD EPYC, Intel Xeon)."]}